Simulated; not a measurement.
{"formula": "Cu3VTe3S", "space_group": "R3m", "property": "point defect", "of": {"defect": "Si on V's site"}, "method": {"name": "HSE06 supercell at one k-point, with the atoms held where r²SCAN left them after a search in PBEsol, and corrected for its size", "program": "VASP 6.6.1, with our DFT code for the band gap and the permittivities, our DFT code for the step to the valence-band top, and pydefect 0.10.1 for the correction", "known_error": "Only two deep acceptors' levels were checked, which were 0.06 and 0.13 eV deeper than measured. Any check of this hybrid's levels against measurement, here or in the notes, used r²SCAN's step from the supercell's highest filled level to the valence-band top. None was repeated with the hybrid's own step, which is used here. That step is calculated in our DFT code, and is taken to be the same in VASP."}, "notes": ["Charges from +1 to −1 were calculated, in a supercell of 48 atoms whose images lie 9.9 Å apart. There, at one mean-value k-point, away from Γ, VASP relaxed nine defect structures with PBEsol, and then, with r²SCAN, the best at each charge that the defect held. A relaxation stops, often at its first step in the second functional, once it is predicted to gain under 4 meV more in the first or 8 meV in the second, and that gain is counted. One that runs out of steps may have up to 50 meV left. The size correction (after Kumagai and Oba) uses a static permittivity of 9.6 to 10.3 by axis.", "Only the nearest neighbours are listed, so longer bonds may be left out.", "A shallow level's depth isn't the hybrid's own, since the model takes its mass and permittivity from the study in r²SCAN.", "The remaining notes are on the crystal's structure and ground state.", "r²SCAN puts Cu's and Ag's filled d levels too high, so such a compound's gap is typically 0.6 to 1.1 eV too narrow, and can close."], "values": {"host_band_gap_eV": 1.05, "stable_charges": [0, -1], "transition_levels": [{"charges": "0/-1", "above_valence_band_eV": 0.06, "below_conduction_band_eV": 0.99, "kind": "shallow acceptor"}]}, "structure": {"cell": {"a": 8.055, "c": 10.308}, "sites": [["Cu", "9b", 0.1599, 0.8401, 0], ["V", "3a", 0, 0, 0.1677], ["Te", "9b", 0.1727, 0.8273, 0.2496], ["S", "3a", 0, 0, 0.9538]], "relaxed_in": "r²SCAN", "starting_structure": "a calculated one, made by putting other elements into a structure from the Materials Project or the Crystallography Open Database and relaxing it with the learned potential PET-OMat"}, "ground_state": {"method": "r²SCAN", "program": "our DFT code", "energy_above_hull_meV_per_atom": 3, "magnetic_order": "none"}, "notes_on_the_results": {"notes": ["VASP then ran HSE06 on two of the defect's structures and on the perfect cell, with the atoms held. Those are the states that were stable in r²SCAN or might become so, and the hybrid hasn't tested any other charge. The valence-band top is the perfect cell's highest level, moved by HSE06's own step from its k-point to the true top, and the gap of 1.0 eV is HSE06's by our DFT code. These values leave out spin–orbit coupling, which narrows the ground state's gap by 0.04 eV. The step from the perfect cell's highest filled level to the valence-band top is 0.36 eV, by two HSE06 runs in our DFT code on r²SCAN's structures: the perfect supercell at its one k-point, and the crystal's own cell on a k-mesh. Having only one k-point shifts that level, usually downwards through the exact exchange, and counting the step from it cancels that error.", "As the Fermi level rises through the gap, the defect's charge goes from 0 to −1. (0/−1) is shallow: no deeper state of its hole was found, and a hydrogen-like model with a calculated band mass of 0.41 free-electron masses binds it by roughly 0.055 eV. No positive state was found to be stable in the gap.", "Counting from the valence-band top, the study from r²SCAN's energies, in the same gap, has (0/−1) shallow, about 0.055 eV from the valence-band top by a hydrogen-like model.", "At a charge of −1, it has 1 S at 2.17 Å and 3 Te at 2.62 Å, where V had 1 S at 2.20 Å and 3 Te at 2.55 Å, and lies 0.4 Å off the site."]}, "run_times": {"this_property": ["Our DFT code, HSE06 single point with band energies (8 atoms, 108 k-points, bands at 5 k-points): 1.9 min on 16 vCPUs (Intel Xeon).", "Our DFT code, HSE06 single point (8 atoms, 108 k-points): 52 s on 16 vCPUs (Intel Xeon).", "Our DFT code, r²SCAN single point with band energies (8 atoms, 108 k-points, bands at 4 k-points): 13 s on 4 vCPUs (Intel Xeon).", "Our DFT code, r²SCAN DFPT Γ-point phonons, permittivity and Born charges with their ground state (8 atoms, 112 k-points, 250-point k-mesh for the density and further k-points of its own for the field's response): 66 s on 16 vCPUs (AMD EPYC).", "pydefect, finite-size charge corrections, 8 runs: 2 to 4 s each on 4 vCPUs, summing to 23 s.", "Our DFT code, HSE06 single point of the perfect supercell for the step to the valence-band top (48 atoms, 1 k-point): 29 s on 16 vCPUs (Intel Xeon).", "Our DFT code, HSE06 single point with band edges for the step to the valence-band top (8 atoms, 125 k-points): 27 s on 16 vCPUs (Intel Xeon).", "Its runs, timed or not, include those on the perfect crystal, and the semilocal search for the defect's structures."]}}